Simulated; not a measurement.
{"fragment": "IrI3", "formula": "IrI3", "face": "IrSi(011)", "about": "Part of a network of reactions for the thermal atomic layer deposition of IrSi on itself. The slab was cut from the crystal at rev-vdW-DF2's lattice (a = 5.556, b = 3.295, c = 6.265 Å), and is 7.4 Å thick, with its lowest 50% of atoms held and Si outermost. In rev-vdW-DF2 it had the lowest surface energy, by only 1 to 3%, of 38 endings of 9 low-index faces that aren't polar, each in its smallest cell, at chemical potentials midway between those of the film's equilibria with its two neighbouring solids. In rev-vdW-DF2's tests of this slab with Cl, CO and an adatom, a finer k-mesh than the energies' moved an energy of adsorption by up to 0.03 eV (1.6%), and more held layers by 0.07 eV (4.1%), where the percentages are of those energies' mean size.", "method": "Plane-wave PAW DFT. rev-vdW-DF2 made the structures and vibrations, from starts that learned potentials proposed, and r²SCAN+rVV10, optB88-vdW and RPBE are single points on those structures. optB88-vdW is close kin to rev-vdW-DF2, so their agreement shows little, and RPBE has no dispersion, so it binds large fragments too weakly. A star marks what is adsorbed. Each fragment is alone in its cell on a clean face, where a film that grows is crowded and rough. Energies are electronic, with no zero-point energy unless they say so. The slab is Ir48Si48, with its lowest 48 atoms held, in a cell of 1.57 nm² by 22.5 Å, with a dipole correction. Its k-mesh is 2×2 shifted for structures and 2×2 shifted for energies, which are extrapolated from a Gaussian smearing of 0.2 eV. Each energy had a search for lower electronic states. rev-vdW-DF2's also tested for a magnet, and the other methods have spin only where it found one. Free molecules and solids were relaxed in rev-vdW-DF2 too, in cells and meshes of their own, and each method has one cutoff for them and the slab. Atoms count as bonded within 1.22 times the sum of their covalent radii plus 0.1 Å, and hollows of different stacking aren't told apart. Wavenumbers are with the slab held still, so by the reduced mass the stretch of a bond to one of its atoms is too low, by up to about half where that atom is much the lighter.", "search": "The learned potential PET-MAD relaxed 112 starts, which were made by docking it at random sites. It then tried 64 changes to the lowest. Another learned potential relaxed 144 more starts. DFT relaxed 5 of the proposed structures.", "known_errors": ["Against 9 binding energies of H, O and small molecules on Ru, Rh and Ir, derived from measurements, the mean absolute error was 0.33 eV (29% of the mean size) in rev-vdW-DF2, 0.49 (43%) in r²SCAN+rVV10, 0.33 (29%) in optB88-vdW and 0.29 (25%) in RPBE. In rev-vdW-DF2, all of them were too strong. RPBE's error is mostly that of NH₃ and two alkanes, which it binds too weakly or not at all. In rev-vdW-DF2, 7 differences between them of over 0.2 eV (0.61 on average) were 25% off, and 100% had the right sign. So rev-vdW-DF2 missed our pass mark (0.2 eV and 25%, with differences under 50% off and 85% right in sign). Trends between faces are barely tested. No measured case had a halogen, a precursor or a large ligand, or was on Mo or a compound.", "In all 26 whole reactions that were checked against tabulated enthalpies (of metal halides, carbonyls and RuO₄), all four methods put the way from the gaseous precursor to the film too far uphill, by a mean 1.6 to 1.9 eV a molecule (47% to 57% of the mean size). Their spread doesn't show this error, and how it's shared among the steps is unknown.", "A random 75 early fragments were searched again, about three times as hard and from another seed. In rev-vdW-DF2 that found a state over 0.1 eV lower (3% of a mean formation energy) in 6 of them, by at most 0.8 eV. The larger ones among them had had about 50 to 65 starts on PET-MAD, where later ones have 112."], "first_starts_that_became_something_else_on_PET-MAD": {"IrI2* + I*": 11}, "adsorption_energy_eV": {"reaction": "IrI3(g) → IrI3*", "unpaired_electrons_in_the_gas": 2, "rev-vdW-DF2": -5.32, "r²SCAN+rVV10": -5.63, "optB88-vdW": -5.15, "RPBE": -3.52, "range": "2.11 eV, 43% of their mean size (0.48 eV without RPBE)", "signs": "agree"}, "formation_energy_eV": {"reaction": "Ir(solid) + 3 HI(g) → IrI3* + 1.5 H2(g)", "rev-vdW-DF2": -3.34, "r²SCAN+rVV10": -3.66, "optB88-vdW": -3.42, "RPBE": -1.99, "range": "1.67 eV, 54% of their mean size (0.32 eV without RPBE)", "signs": "agree"}, "desorption": {"about": "Whole, by detailed balance with an ideal gas, assuming that every collision sticks with no barrier, on 15 sites a nm². It may react sooner. The adsorbate's atoms vibrate harmonically on a rigid slab, with imaginary modes and those under 50 cm⁻¹ raised to that, which understates the entropy of what is loosely bound.", "°C": [200, 300, 400], "rev-vdW-DF2_zero_point_change_on_adsorbing_eV": 0.02, "free_energy_of_adsorption_at_10_Pa_eV": {"rev-vdW-DF2": [-3.82, -3.52, -3.22], "r²SCAN+rVV10": [-4.12, -3.82, -3.52], "optB88-vdW": [-3.64, -3.34, -3.04], "RPBE": [-2.01, -1.71, -1.41]}, "log10_rate_constant_per_s": {"rev-vdW-DF2": [-37.1, -27.4, -20.6], "r²SCAN+rVV10": [-40.4, -30.1, -22.9], "optB88-vdW": [-35.2, -25.9, -19.3], "RPBE": [-17.9, -11.5, -7.1], "range": [22.5, 18.6, 15.8], "range_without_RPBE": [5.2, 4.2, 3.6]}}, "in_rev-vdW-DF2": {"bonded": "Ir to 3 Ir and 2 Si; I to 1 Si (×2); I to 1 Ir", "bonds_to_the_slab_Å": {"Ir1–Si(s)": [2.38, 2.58], "Ir1–Ir(s)": [2.66, 2.78, 2.81], "I2–Si(s)": [2.69], "I3–Si(s)": [2.68], "I4–Ir(s)": [2.9]}, "own_bonds_Å": {"Ir1–I2": 2.83, "Ir1–I3": 2.81, "Ir1–I4": 2.74}, "bader_charge_e": -0.99, "bader_charges_e": {"Ir1": -0.39, "I2": -0.25, "I3": -0.22, "I4": -0.13}, "work_function_eV": {"clean": 4.95, "with_it": 4.99}, "d_band_centre_of_the_bonded_atoms_when_clean_eV": -2.12, "largest_move_of_a_slab_atom_Å": 0.32, "wavenumbers_cm-1": "27 41 47 56 67 77 85 93 105 129 143 157", "poses_and_their_eV_above_it_on_the_structures_mesh": [["Ir to 3 Ir and 2 Si; I to 1 Si (×2); I to 1 Ir", 0.0], ["Ir to 3 Ir and 2 Si; I to 1 Si (×3)", 0.06], ["Ir to 2 Ir and 1 Si; I to 1 Si (×3)", 0.15]], "structure_Å": "Ir1 0.00 0.00 0.95; I2 -1.02 1.86 2.83; I3 2.21 -0.75 2.53; I4 -1.51 -1.94 2.17; Si(s) 0.02 0.15 -1.62; Ir(s) 0.73 -2.02 -0.81; Ir(s) 2.28 0.56 -0.59; Ir(s) -1.88 -1.09 -0.58; Si(s) -1.77 1.45 0.28; Si(s) 3.05 -1.65 0.15"}, "run_times": ["a search for a fragment's poses with the learned potential PET-MAD (100 atoms): 740 s on 16 vCPUs (Intel Xeon).", "relaxations with a learned potential, and not DFT (100 atoms): 22 s on one shared H100.", "rev-vdW-DF2 relaxation of a slab, 6 runs (96 to 100 atoms): 55 to 325 s each on 16 vCPUs (AMD EPYC, Intel Xeon).", "rev-vdW-DF2 single point on a slab, with a search for lower electronic states, 4 runs (96 to 100 atoms): 24 to 578 s each on 16 vCPUs (AMD EPYC, Intel Xeon).", "r²SCAN+rVV10 single point on a slab, with a search for lower electronic states, 2 runs (96 to 100 atoms): 126 to 156 s each on 16 vCPUs (AMD EPYC).", "optB88-vdW single point on a slab, with a search for lower electronic states, 2 runs (96 to 100 atoms): 24 to 50 s each on 16 vCPUs (AMD EPYC, Intel Xeon).", "RPBE single point on a slab, with a search for lower electronic states, 2 runs (96 to 100 atoms): 22 to 39 s each on 16 vCPUs (AMD EPYC, Intel Xeon).", "rev-vdW-DF2 force constants of an adsorbate by finite differences in the DFT code (100 atoms): 393 s on 16 vCPUs (AMD EPYC)."]}